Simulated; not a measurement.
{"formula": "Ca2PdO4", "space_group": "Pbam", "property": "surface energy and band edges", "of": {"face": "(1 1 0)", "termination": "Ca, with O at 0.33 Å and O at 0.67 Å beneath it as cut"}, "method": {"name": "r²SCAN on a slab, with HSE06 for the band edges that are marked so", "program": "dft", "known_error": "In our tests on ten faces, ionisation energies were on average 0.4 eV off in HSE06 and 0.8 in r²SCAN, and up to 1.1 and 1.7 too low (MgO), and seven faces' affinities 0.3 and 0.4 eV off on average, and up to 0.9 and 1.2; the surface energy is untested."}, "notes": ["The band edges are the crystal's own, and leave out the face's states in the gap.", "The cut breaks 22.6 Ca–O (2.29 to 2.50 Å) bonds per nm², for the two new faces together.", "The slab is bare and stoichiometric. A learned potential (PET-OMat) chose its cut and starting positions, from which r²SCAN relaxed it, with its middle held. A reconstruction may have been missed."], "caution": "The crystal's structure or ground state is in some doubt; see the notes after the results.", "structure": {"cell": {"a": 5.756, "b": 9.422, "c": 3.204}, "sites": [["Ca", "4g", 0.0825, 0.3151, 0], ["Pd", "2b", 0, 0, 0.5], ["O", "4g", 0.213, 0.0488, 0], ["O", "4h", 0.1334, 0.8029, 0.5]], "relaxed_in": "r²SCAN", "starting_structure": "a calculated one from the Open Quantum Materials Database", "slab": {"atoms": 70, "thickness_A": 24.6, "surface_cell": {"a": 3.2, "b": 11.04, "gamma": 90.0}}}, "values": {"surface_energy_J_per_m2": 1.61, "ionisation_energy_eV": 3.62, "electron_affinity_eV": 2.54, "ionisation_energy_hse06_eV": 4.53, "electron_affinity_hse06_eV": 2.09, "gap_at_face_eV": 0.48, "filled_surface_states_above_valence_top_eV": 0.59, "tensile_surface_stress_averaged_over_directions_N_per_m": 0.3, "outer_atoms_move_out_from_slab_middle_A": {"Ca": -0.3}}, "ground_state": {"method": "r²SCAN", "program": "dft", "energy_above_hull_meV_per_atom": 0, "magnetic_order": "none"}, "notes_on_the_results": {"notes": ["The remaining notes are on the crystal's structure and ground state.", "In our tests on compounds of Rh, Ir, Pd, Pt or Au with oxygen or a halogen, so narrow a gap in r²SCAN was typically 45 to 65% narrower than HSE06's, which may itself be too wide."]}, "run_times": {"this_property": ["The learned potential PET-OMat, first guess at the structure, which DFT may not use (14 atoms): 5 s on 4 vCPUs (AMD EPYC).", "The learned potential PET-OMat, screening and relaxations of candidate slabs, 3 runs (at most 128 atoms): from 93 s (1 face) to 5.0 min (13 faces) on 16 vCPUs (AMD EPYC), summing to 8.9 min.", "r²SCAN single point, 9 runs: from 16 s (42 atoms, 28 k-points, cell with vacuum) to 8.9 min (140 atoms, 36 k-points, cell with vacuum) on 16 vCPUs, summing to 17 min.", "r²SCAN single point, 5 runs: from 14 s (14 atoms, 84 k-points) to 81 s (42 atoms, 10 k-points, cell with vacuum) on 4 vCPUs (Intel Xeon), summing to 3.0 min.", "r²SCAN relaxation in a fixed cell, 7 runs (cell with vacuum): from 25 s (28 atoms, 15 k-points, 5 steps) to 9.8 min (140 atoms, 18 k-points, 6 steps) on 16 vCPUs (Intel Xeon), summing to 17 min.", "r²SCAN single point with band energies, 2 runs (cell with vacuum): 99 s (42 atoms, 45 k-points, bands at 37 k-points) and 1.8 min (70 atoms, 27 k-points, bands at 23 k-points) on 16 vCPUs (Intel Xeon).", "r²SCAN single point with band energies, 2 runs (14 atoms, bands at 1 k-point): 14 s (48 k-points) and 17 s (135 k-points) on 4 vCPUs (Intel Xeon).", "HSE06 single point with band energies (14 atoms, 135 k-points, bands at 3 k-points): 41 s on 16 vCPUs (Intel Xeon).", "HSE06 single point, 3 runs (cell with vacuum): from 23 s (28 atoms, 15 k-points) to 27 min (84 atoms, 8 k-points) on 16 vCPUs, summing to 30 min.", "Together these used 21 vCPU-hours.", "These runs were for 3 cuts of its faces together."]}}